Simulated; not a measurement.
{"formula": "NbCu3Zn2", "space_group": "P4/mmm", "property": "electric field gradients and quadrupole couplings", "method": {"name": "r²SCAN", "program": "dft", "known_error": "In our tests on 74 crystals, 83 quadrupole couplings of various elements lay typically 10% from the measured ones, and within 25% four times in five, though small ones can be far off."}, "notes": ["The gradients are for atoms at rest. Vzz is the tensor's principal value of largest size. A coupling is the size of eQVzz/h, for the isotope's tabulated quadrupole moment Q (Stone, IAEA, INDC(NDS)-0833, 2021). A site's number counts its element's sites in the structure's order."], "caution": "Some of these results are doubtful; see the notes after them.", "values": {"sites": {"Nb": {"Vzz_1e21_V_per_m2": 3.6, "asymmetry": 0.0, "isotope": "93Nb", "quadrupole_coupling_size_MHz": 27.9, "highest_NQR_line_MHz": 4.64}, "Cu1": {"Vzz_1e21_V_per_m2": 0.64, "asymmetry": 0.0, "Vzz_axis": "along c", "isotope": "63Cu", "quadrupole_coupling_size_MHz": 3.38, "highest_NQR_line_MHz": 1.69}, "Cu2": {"Vzz_1e21_V_per_m2": -0.35, "asymmetry": 0.0, "Vzz_axis": "along c", "isotope": "63Cu", "quadrupole_coupling_size_MHz": 1.86, "highest_NQR_line_MHz": 0.928}, "Zn": {"Vzz_1e21_V_per_m2": -0.4, "asymmetry": 0.0, "isotope": "67Zn", "quadrupole_coupling_size_MHz": 1.18, "highest_NQR_line_MHz": 0.355}}}, "structure": {"cell": {"a": 2.811, "c": 10.055}, "sites": [["Nb", "1a", 0, 0, 0], ["Cu", "1d", 0.5, 0.5, 0.5], ["Cu", "2h", 0.5, 0.5, 0.1888], ["Zn", "2g", 0, 0, 0.3421]], "relaxed_in": "r²SCAN", "starting_structure": "a calculated one from the Alexandria database"}, "ground_state": {"method": "r²SCAN", "program": "dft", "energy_above_hull_meV_per_atom": 58, "magnetic_order": "none"}, "notes_on_the_results": {"notes": ["At Cu1, a coarser mesh of k-points changes the gradient by 22%.", "At Cu2, a coarser mesh of k-points changes the gradient by 12%.", "By Löwdin's projections, Cu1's d orbitals hold 9.82 electrons, and dxy + dx²−y² − (dxz + dyz)/2 − dz² is 0.00, with z along the axis of Vzz; Cu2's d orbitals hold 9.73 electrons, and dxy + dx²−y² − (dxz + dyz)/2 − dz² is +0.01, with z along the axis of Vzz. These counts move charge from anions to cations, so they compare only between sites with like neighbours, and to about 0.03 electron. A positive imbalance makes Vzz more positive, but uneven p orbitals, which aren't counted, often outweigh it.", "At Nb and Zn, a coarser mesh of k-points may change the gradient by up to a quarter, or by 0.04 × 10²¹ V/m² where it is small."]}, "run_times": {"this_property": ["r²SCAN single point with electric field gradients (6 atoms, 5,000 k-points): 18 s on 16 vCPUs (AMD EPYC).", "r²SCAN single point with electric field gradients (6 atoms, 2,312 k-points): 27 s on 4 vCPUs (AMD EPYC).", "r²SCAN single point (6 atoms, 1,176 k-points): 21 s on 4 vCPUs (AMD EPYC).", "Together these used 8.0 vCPU-minutes."]}}